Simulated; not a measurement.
{"formula": "BaMo3Te3", "space_group": "P6_3/m", "property": "orbital make-up of the electronic states", "method": {"name": "r²SCAN+rVV10, with Löwdin's projections of the states", "program": "our DFT code", "known_error": "In our tests on 61 crystals, our DFT code and VASP agreed within 0.05 eV on a centre and 1 point on a share nine times in ten, but another choice of orbitals often changes a share by 10 to 60% of itself, and typically moves a centre by 0.1 eV, or by 0.3 for an early metal's d and 0.7 for a metal's p."}, "notes": ["Our DFT code projects the states on free atoms' orbitals, made orthogonal by Löwdin's method, and our own script averages over energy, so counts and shares are approximate.", "A shell's centre is the mean energy of the middle 80% of its filled states, over all its element's atoms, and its marks are the means around their 10% and 90% points. Its count includes its share of the bonds, so a formally empty shell has one too.", "Energies are from the Fermi level, and states are counted down to −17 eV. A shell may have gaps between its marks, so its centre is a mean and needn't be a level. Weight in a distant band can pull a mark far out, and the centre too.", "Densities of states are of both spins, and are converged to about 5%, except beside narrow peaks and in dips. Those at the Fermi level are averaged over about 0.1 eV, so beside a steep edge they take in its tail.", "The rest of the states lies in shells that aren't named, such as most elements' outer s, or in no orbital, as between the atoms. Most metals' empty p shells aren't projected on, so their neighbours' counts and shares take in part of that weight.", "The empty d shell of Ba is projected on for the shares, and not for the counts.", "The d shell of Ba is wide enough to take in part of the neighbours' states, so its weight at the Fermi level can be too high.", "These states are calculated without spin–orbit coupling, which would split Ba 5p and Te 5p."], "structure": {"cell": {"a": 9.567, "c": 4.581}, "sites": [["Ba", "2c", "1/3", "2/3", 0.25], ["Mo", "6h", 0.032, 0.1728, 0.25], ["Te", "6h", 0.374, 0.3077, 0.25]], "relaxed_in": "r²SCAN+rVV10", "starting_structure": "a calculated one from the Open Quantum Materials Database"}, "values": {"filled_shells": {"Ba 5p": {"electrons_per_atom": 6.0, "centre_eV": -14.86, "lower_mark_eV": -15.0, "upper_mark_eV": -14.1}, "Mo 4d": {"electrons_per_atom": 5.3, "centre_eV": -3.35, "lower_mark_eV": -5.8, "upper_mark_eV": -1.5}, "Te 5s": {"electrons_per_atom": 1.8, "centre_eV": -12.54, "lower_mark_eV": -13.3, "upper_mark_eV": -9.7}, "Te 5p": {"electrons_per_atom": 4.6, "centre_eV": -4.15, "lower_mark_eV": -6.0, "upper_mark_eV": -2.2}}, "states_at_the_fermi_level_per_eV_per_atom": 0.42, "mean_states_per_eV_per_atom_in_ranges_from_the_fermi_level": {"−1.5 to 0 eV": 0.13, "−0.3 to 0 eV": 0.24, "0 to 0.3 eV": 0.58, "0 to 1.5 eV": 1.07}, "shares_at_the_fermi_level_percent": {"Mo 4d": 70, "Ba 5d": 15, "Te 5p": 5, "Te 5s": 2, "the rest": 8}, "states_at_the_fermi_level_per_eV_per_atom_of_its_element": {"Ba 5d": 0.45, "Mo 4d": 0.68, "Te 5s": 0.015, "Te 5p": 0.048}}, "ground_state": {"method": "r²SCAN+rVV10", "program": "our DFT code", "energy_above_hull_meV_per_atom": 52, "magnetic_order": "none"}, "notes_on_the_results": {"notes": ["Within 1.5 eV of the Fermi level the density of states, per eV and atom and averaged over about 0.1 eV, is highest (1.43) at +1.30 eV. Within 1.5 eV of the Fermi level it is lowest (0.041) at −0.80 eV."]}, "run_times": {"this_property": ["Our DFT code, r²SCAN+rVV10 single point with density of states, 2 runs (14 atoms, 200 k-points, 896-point k-mesh for the density of states): 29 to 30 s each on 16 vCPUs (AMD EPYC).", "Of these, the runs added for the analysis of the shells (methods run: r²SCAN+rVV10) used 7.7 vCPU-minutes.", "Of these, the runs added for the analysis of the Fermi level (methods run: r²SCAN+rVV10) used 8.0 vCPU-minutes.", "A calculation may also rest on runs that weren't added for it."]}}